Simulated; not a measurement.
{"formula": "Ga8As7P", "space_group": "F-43m", "property": "point defect", "of": {"defect": "C on As's site", "site": ["As", "4a", 0, 0, 0]}, "method": {"name": "r²SCAN supercell at one k-point, searched from several starting structures in PBEsol, corrected for its size, and set against HSE06's band edges", "program": "VASP 6.6.1, with our DFT code for the band edges and the permittivity, and pydefect 0.10.1 for the correction", "known_error": "Twenty-four acceptors' levels were 0.26 eV from measured ones on average, and mostly too deep; formation energies were 0.5 eV off for Schottky and Frenkel pairs, nearly all in halides, and a like calculation of neutral oxygen vacancies was 0.8 eV off."}, "notes": ["Only the nearest neighbours are listed, so longer bonds may be left out.", "The remaining notes are on the crystal's structure and ground state.", "The gap in r²SCAN is typically 20 to 30% too narrow, by our tests."], "caution": "Some of these results are doubtful; see the notes after them.", "structure": {"cell": {"a": 11.278}, "sites": [["Ga", "16e", 0.1251, 0.1251, 0.1251], ["Ga", "16e", 0.6227, 0.6227, 0.6227], ["As", "4a", 0, 0, 0], ["As", "24g", -0.0001, 0.25, 0.25], ["P", "4b", 0.5, 0.5, 0.5]], "relaxed_in": "r²SCAN", "starting_structure": "an ordered model of a disordered alloy, made by putting other elements into a structure from the Materials Project or the Crystallography Open Database and relaxing it with the learned potential PET-OMat"}, "values": {"host_band_gap_eV": 1.49, "stable_charges": [0, -1], "transition_levels": [{"charges": "0/-1", "above_valence_band_eV": 0.03, "below_conduction_band_eV": 1.46, "kind": "shallow acceptor"}], "formation_energy_with_fermi_level_at_valence_band_top_eV": {"0": 2.14, "-1": 2.17}, "formation_energy_with_fermi_level_in_mid_gap_eV": 1.43, "growth_for_these_energies": {"favours_the_defect": "most", "chemical_potentials_from_elements_at_0_K_eV": {"C": 0.0, "As": -0.91}, "in_equilibrium_with": ["elemental C", "elemental Ga", "solid GaP from the Materials Project"]}}, "ground_state": {"method": "r²SCAN", "program": "our DFT code", "energy_above_hull_meV_per_atom": 3, "magnetic_order": "none"}, "notes_on_the_results": {"notes": ["Charges from +1 to −1 were calculated, in a supercell of 64 atoms whose images lie 11.3 Å apart. There, at one mean-value k-point, away from Γ, VASP relaxed six defect structures with PBEsol, and then, with r²SCAN, the best at each charge that the defect held. A relaxation stops, often at its first step in the second functional, once it is predicted to gain under 4 meV more in the first or 8 meV in the second, and that gain is counted. One that runs out of steps may have up to 50 meV left. The size correction (after Kumagai and Oba) uses a static permittivity of 13.2. Of two sites it is on the one that is lowest at a charge of −1, by 0.05 eV in PBEsol. Its other charges were started only there, and on another site its levels may differ.", "Aligned by the mean electrostatic potential, HSE06's valence-band top lies 0.17 eV below r²SCAN's, and its conduction-band bottom 0.24 eV above r²SCAN's, whose gap is 1.08 eV with the supercell's settings. Unless it is said below, a deep level stays put while those edges move, so its depth changes by that edge's shift.", "The level (0/−1) is shallow: no deeper state of its hole was found by a search that began in PBEsol, and a hydrogen-like model with a calculated band mass of 0.43 free-electron masses binds it by roughly 0.034 eV.", "At a charge of −1, it has 4 Ga at 2.04 Å, where As had 4 Ga at 2.44 Å.", "These energies put the crystal 3 meV per atom above its competing phases of other formulas, which is within the functional's error, so it is taken as level with them, which narrows the chemical potentials' range or fixes them."]}, "run_times": {"this_property": ["Our DFT code, r²SCAN single point (16 atoms, 3×3×3 k-mesh): 8 s on 4 vCPUs (AMD EPYC).", "Our DFT code, HSE06 single point (16 atoms, 4×4×4 k-mesh): 50 s on 16 vCPUs (AMD EPYC).", "Our DFT code, r²SCAN single point with band energies (16 atoms, 4×4×4 k-mesh, bands at 4 k-points): 12 s on 4 vCPUs (AMD EPYC).", "Our DFT code, r²SCAN DFPT Γ-point phonons, permittivity and Born charges with their ground state (16 atoms, 4×4×4 k-mesh, 7×7×7 k-mesh for the density and further k-points of its own for the field's response): 97 s on 16 vCPUs (AMD EPYC).", "pydefect, finite-size charge corrections, 5 runs: 2 to 3 s each on 4 vCPUs, summing to 12 s.", "Its runs, timed or not, include those on the perfect crystal, and any on an element, but not those behind its hull of competing phases."]}}